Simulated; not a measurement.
{"formula": "Rb2NiPdCl6", "space_group": "Fm-3m", "property": "effective masses", "method": {"name": "r²SCAN+U without spin–orbit coupling or phonons, as the bare bands' conductivity masses, averaged over each edge's carriers at 300 K", "program": "The DFT code and BoltzTraP2 26.3.1", "known_error": "We have no test on magnets, whose masses depend strongly on the functional and the U."}, "notes": ["The distance to the next band is the least at one k-point, among the states within 0.1 eV of the edge.", "A density-of-states mass is that of one band with both spins which would hold as many carriers.", "Spin–orbit coupling splits a degenerate valence top, and in our tests on nine cubic crystals made the holes' density-of-states mass 1.8 times lighter.", "The moments are held in their order, which a real crystal may have lost at 300 K. Another order, even of nearly the same energy, can halve or double a heavy mass.", "These masses can depend strongly on the U, and with the same U two codes differed by a quarter in one of our tests. Real carriers in such a crystal may hop as small polarons, which are left out.", "The remaining notes are on the crystal's structure and ground state.", "r²SCAN+U can choose the wrong magnetic order, or give one to a crystal that really has none."], "caution": "Some of these results are doubtful; see the notes after them.", "structure": {"cell": {"a": 9.864}, "sites": [["Rb", "8c", 0.25, 0.25, 0.25], ["Ni", "4a", 0, 0, 0], ["Pd", "4b", 0.5, 0.5, 0.5], ["Cl", "24e", 0.2447, 0, 0]], "relaxed_in": "r²SCAN+U (U = 2.4 eV on Ni)", "starting_structure": "a calculated one from the Open Quantum Materials Database"}, "values": {"electron_mass_mₑ": 0.54, "electron_density_of_states_mass_mₑ": 0.71, "effective_density_of_conduction_states_at_300_K_per_cm3": 1.5e+19, "conduction_bottom_at": "X", "distance_to_the_next_conduction_band_of_its_spin_eV": 1.36, "distance_to_the_conduction_bottom_of_the_other_spin_eV": 1.52, "hole_mass_mₑ": 0.95, "hole_density_of_states_mass_mₑ": 4.3, "effective_density_of_valence_states_at_300_K_per_cm3": 2.2e+20, "valence_top_at": "L", "distance_to_the_next_valence_band_of_its_spin_eV": 0.0, "distance_to_the_valence_top_of_the_other_spin_eV": 0.42}, "ground_state": {"method": "r²SCAN+U", "program": "dft", "energy_above_hull_meV_per_atom": 51, "magnetic_order": "ferrimagnetic"}, "notes_on_the_results": {"notes": ["Two bands of one spin meet at the valence top, to within 5 meV.", "The gap of these bands, 0.58 eV, is well under HSE06's, 1.60, but HSE06 can overstate the gaps of such compounds, so either may be the nearer.", "The real crystal may be a metal, without these band edges.", "The remaining notes are on the crystal's structure and ground state.", "The crystal has moments on Pd, which has no U, and in our tests on such compounds the gap in r²SCAN+U was typically a third of HSE06's."]}, "run_times": {"this_property": ["r²SCAN+U single point with band energies (10 atoms, 6×6×6 k-mesh, bands at 16 k-points, spin-polarised): 12 s on 4 vCPUs (Intel Xeon).", "r²SCAN+U single point with band energies, 5 runs (10 atoms, 6×6×6 k-mesh, spin-polarised): from 11 s (bands at 96 k-points) to 28 s (bands at 320 k-points) on 16 vCPUs (Intel Xeon), summing to 90 s.", "BoltzTraP2, band interpolation and Boltzmann transport (10 atoms, 5 bands, 452 irreducible k-points): 10 s on 4 vCPUs (Intel Xeon).", "Together these used 25 vCPU-minutes."]}}